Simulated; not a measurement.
{"formula": "SrSO4", "space_group": "Pnma", "property": "point defect", "of": {"defect": "Tm on Sr's site"}, "method": {"name": "HSE06 supercell at one k-point, with the atoms held where r²SCAN left them after a search in PBEsol, and corrected for its size, with the 4f electrons of Tm held in the core, as many as Tm³⁺ has", "program": "VASP 6.6.1, with our DFT code for the band gap and the permittivities, and pydefect 0.10.1 for the correction", "known_error": "This sort of defect wasn't checked systematically, but donors' levels deeper than 0.1 eV were 0.3 eV from measured ones on average, and anion vacancies' 0.5 eV; any level at which the 4f shell of Tm gains or loses an electron is missing, and so is any charge that needs one."}, "notes": ["Charges from +1 to −3 were calculated, in a supercell of 96 atoms whose images lie 10.8 Å apart. There, at one mean-value k-point, away from Γ, VASP relaxed 20 defect structures with PBEsol, and then, with r²SCAN, the best at each charge that the defect held. A relaxation stops, often at its first step in the second functional, once it is predicted to gain under 4 meV more in the first or 8 meV in the second, and that gain is counted. One that runs out of steps may have up to 50 meV left. The size correction (after Kumagai and Oba) uses a static permittivity of 8 to 38 by axis.", "This Tm has its usual valence at a charge of +1, so at −1 and −3 the last electrons may be trapped on the host's atoms beside it. Only the nearest neighbours are listed, so longer bonds may be left out.", "The remaining notes are on the crystal's structure and ground state.", "The gap in r²SCAN is typically 20 to 30% too narrow, by our tests."], "caution": "Some of these results are doubtful; see the notes after them.", "values": {"host_band_gap_eV": 8.09, "stable_charges": [1, -1, -3], "transition_levels": [{"charges": "+1/-1", "above_valence_band_eV": 5.15, "below_conduction_band_eV": 2.94}, {"charges": "-1/-3", "above_valence_band_eV": 6.2, "below_conduction_band_eV": 1.89}]}, "structure": {"cell": {"a": 8.361, "b": 5.353, "c": 6.883}, "sites": [["Sr", "4c", 0.1838, 0.25, 0.1572], ["S", "4c", 0.0629, 0.25, 0.6842], ["O", "4c", 0.1952, 0.25, 0.542], ["O", "4c", 0.4057, 0.25, 0.9095], ["O", "8d", 0.0781, 0.0249, 0.8104]], "relaxed_in": "r²SCAN", "starting_structure": "a measured one from the Crystallography Open Database"}, "ground_state": {"method": "r²SCAN", "program": "our DFT code", "energy_above_hull_meV_per_atom": 0, "magnetic_order": "none"}, "notes_on_the_results": {"notes": ["VASP then ran HSE06 on five of the defect's structures and on the perfect cell, with the atoms held. Those are the states that were stable in r²SCAN or might become so, and the hybrid hasn't tested any other charge. The valence-band top is the perfect cell's highest level, moved by r²SCAN's step from its k-point to the true top, and the gap of 8.1 eV is HSE06's by our DFT code.", "As the Fermi level rises through the gap, the defect's charge goes from +1 to −1, then −3. (+1/−1) lies 5.15 eV above the valence-band top and 2.94 eV below the conduction-band bottom. It takes more than one electron at once (negative U), and there the charge 0 lies 1.35 eV higher. (−1/−3) lies 6.20 eV above the valence-band top and 1.89 eV below the conduction-band bottom. It takes more than one electron at once (negative U), and there the charge −2 lies 0.62 eV higher.", "Counting from the valence-band top, the study from r²SCAN's energies, in the same gap, has (+1/−1) at 4.98 eV; (−1/−3) at 6.12 eV.", "At a charge of +1, it has 8 O at 2.34 to 2.46 Å, where Sr had 10 O at 2.52 to 2.97 Å (of which 2 O are now 3.45 to 3.50 Å away), and lies 0.3 Å off the site. At a charge of −1, it has 7 O at 1.98 to 2.80 Å, where Sr had 10 O at 2.52 to 2.97 Å (of which 3 O are now 3.00 to 3.80 Å away), and lies 0.7 Å off the site, and 2 O atoms have moved 0.8 to 1.0 Å off their sites. At a charge of −3, it has 5 O at 1.99 to 2.65 Å, where Sr had 10 O at 2.52 to 2.97 Å (of which 5 O are now 2.93 to 3.73 Å away), and lies 0.9 Å off the site, and 3 O atoms have moved 0.8 to 1.0 Å off their sites.", "At a charge of −3, HSE06 leaves a force of 0.7 eV/Å, net of any in the perfect cell, on an atom, so that state might gain up to some tenths of an eV by relaxing.", "At a charge of −1 and −3 at least one starting structure didn't settle, or rearranged the whole cell, and is left out. The 4f electrons of Tm are held in the core, so any band edge, level or trapping that they would bring is left out.", "In the study in r²SCAN, the last electron at a charge of −3 is bound hardly more deeply, if at all, than one that traps itself in the perfect crystal, which gains 1.93 eV with its self-interaction avoided. So it may belong or pass to the host, and that charge may not be stable. HSE06 often makes so wide a gap too narrow, by a few tenths of an eV or, in the widest, by over 2 eV, so levels may lie further from one edge or both than is given, and one just inside the true gap may be missed.", "Another form of this crystal is 2 meV per atom lower, so this one may be unstable to a distortion that this supercell can't hold."]}, "run_times": {"this_property": ["Our DFT code, r²SCAN single point (24 atoms, 36 k-points): 10 s on 4 vCPUs (AMD EPYC).", "Our DFT code, HSE06 single point with band energies (24 atoms, 24 k-points, bands at 3 k-points): 70 s on 16 vCPUs (AMD EPYC).", "Our DFT code, r²SCAN single point with band energies (24 atoms, 90 k-points, bands at 4 k-points): 19 s on 4 vCPUs (AMD EPYC).", "Our DFT code, r²SCAN DFPT Γ-point phonons, permittivity and Born charges with their ground state (24 atoms, 36 k-points, further k-points of its own for the field's response): 47 s on 16 vCPUs (AMD EPYC).", "pydefect, finite-size charge corrections, 25 runs: 2 to 4 s each on 4 vCPUs (AMD EPYC), summing to 69 s.", "Its runs, timed or not, include those on the perfect crystal, and the semilocal search for the defect's structures."]}}